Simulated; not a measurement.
{"formula": "AgPtPS2", "space_group": "Cmc2_1", "property": "band gap", "method": {"name": "HSE06, without phonons or spin–orbit coupling, but for the values that name the coupling", "program": "dft", "known_error": "In our tests on nine compounds of Pd, Pt or Ir without moments, none an oxide, fluoride or chloride, HSE06 missed the measured gap by 0.3 eV on average, either way."}, "notes": ["HSE06's band edges were sought on its k-mesh, at points where the ground state's bands lie at or near their edges, and where its own levels pointed to a narrower gap. So a place that symmetry doesn't fix is usually taken from those bands, and is only rough.", "The change that spin–orbit coupling makes to the gap is from HSE06 made self-consistent with it.", "Coordinates of k are in the reciprocal axes of the conventional cell."], "structure": {"cell": {"a": 3.687, "b": 17.321, "c": 5.755}, "sites": [["Ag", "4a", 0, 0.0349, 0], ["Pt", "4a", 0, 0.311, 0.0117], ["P", "4a", 0, 0.2682, 0.4057], ["S", "4a", 0, 0.1011, 0.6066], ["S", "4a", 0, 0.3645, 0.6268]], "relaxed_in": "r²SCAN", "starting_structure": "a calculated one, made by putting other elements into a structure from the Materials Project or the Crystallography Open Database and relaxing it with the learned potential PET-OMat"}, "values": {"band_gap_eV": 0.91, "gap_type": "indirect", "valence_top_at": "zone-boundary point k = (0, 1, 0)", "conduction_bottom_at": "near k = (0, 1, 0.38)", "least_direct_gap_eV": 1.32, "least_direct_gap_at": "near k = (0, 1, 0.34)", "band_gap_with_spin_orbit_eV": 0.96, "least_direct_gap_with_spin_orbit_eV": 1.37}, "ground_state": {"method": "r²SCAN", "program": "dft", "energy_above_hull_meV_per_atom": 10, "band_gap_eV": 0.44, "band_gap_with_spin_orbit_eV": 0.48, "magnetic_order": "none"}, "run_times": {"this_property": ["HSE06 single point with band energies, 2 runs (10 atoms): 23 s (36 k-points, bands at 1 k-point) and 67 s (135 k-points, bands at 11 k-points) on 16 vCPUs (AMD EPYC).", "HSE06 single point (10 atoms, 135 k-points): 72 s on 16 vCPUs (AMD EPYC).", "HSE06+SOC single point with band energies (10 atoms, 36 k-points, bands at 1 k-point): 2.2 min on 16 vCPUs (AMD EPYC).", "Together these used 78 vCPU-minutes."]}}